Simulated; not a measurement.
{"formula": "CsNa3P4O12·4H2O", "space_group": "Imm2", "property": "a calculation that gave no result", "of": {"calculation": "a switching path"}, "method": {"name": "a switching path, for the crystal as relaxed in r²SCAN", "program": "The DFT code for the ground state"}, "notes": ["The remaining notes are on the crystal's structure and ground state.", "The gap in r²SCAN is typically 20 to 30% too narrow, by our tests."], "structure": {"cell": {"a": 7.765, "b": 14.376, "c": 6.949}, "sites": [["Cs", "2a", 0, 0, -0.0099], ["Na", "2b", 0, 0.5, 0.3217], ["Na", "4d", 0, 0.2795, 0.2729], ["H", "8e", 0.0993, 0.2444, 0.9038], ["H", "8e", 0.0989, 0.3598, 0.6557], ["P", "8e", 0.1952, 0.1018, 0.5039], ["O", "4c", 0.2016, 0, 0.4043], ["O", "4d", 0, 0.1066, 0.5802], ["O", "4d", 0, 0.2147, 0.9626], ["O", "4d", 0, 0.3696, 0.5718], ["O", "8e", 0.1962, 0.3953, 0.1789], ["O", "8e", 0.2215, 0.169, 0.3429]], "relaxed_in": "r²SCAN", "starting_structure": "a measured one from the Crystallography Open Database"}, "ground_state": {"method": "r²SCAN", "program": "dft", "energy_above_hull_meV_per_atom": 33, "magnetic_order": "none"}, "notes_on_the_results": {"notes": ["The polarisation would be the change from a reference, a non-polar structure halfway to the reversed crystal, and each one that DFT was given couldn't be relaxed, or changed too far as it relaxed. The search found only far references, which take a large shear, or a shift of over 1.2 Å for some atom or 0.56 Å as a root mean square. A real crystal may well not switch by so long a route."]}, "run_times": {"this_calculation": ["r²SCAN relaxation, 2 runs (32 atoms, 36 k-points): 10 s (2 steps) and 78 s (38 steps) on 16 vCPUs (AMD EPYC).", "r²SCAN single point (32 atoms, 100 k-points): 13 s on 16 vCPUs (AMD EPYC).", "Together these used 27 vCPU-minutes."]}}